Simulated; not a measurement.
{"formula": "Ba7La", "space_group": "Fm-3m", "property": "magnetic moments under pressure", "method": {"name": "r²SCAN, from cells of slightly less and more volume with the shape and atoms relaxed, at 0 K", "program": "dft", "known_error": "In our tests of r²SCAN on three strongly magnetic metals, the net moment's fall with pressure was within 12% of the measured one in two of them, but three times too small in YFe₂, and in 29 crystals whose d ln m/d ln V was 1 or more, another meta-GGA found no magnetic order in half, and typically differed by a factor of two in the rest."}, "notes": ["The remaining notes are on the crystal's structure and ground state.", "r²SCAN can give a metal moments that are too large, or that the real one lacks, and can choose the wrong order."], "caution": "The crystal's structure or ground state is in some doubt; see the notes after the results.", "structure": {"cell": {"a": 12.54}, "sites": [["Ba", "4a", 0, 0, 0], ["Ba", "24d", 0, 0.25, 0.25], ["La", "4b", 0.5, 0.5, 0.5]], "relaxed_in": "r²SCAN", "starting_structure": "a calculated one from the Alexandria database"}, "values": {"log_moment_slope_with_log_volume": -0.12, "hydrostatic_bulk_modulus_GPa": 9.5}, "ground_state": {"method": "r²SCAN", "program": "dft", "energy_above_hull_meV_per_atom": 79, "magnetic_order": "ferromagnetic", "kind_of_order_is_decided_in_this_method": false}, "notes_on_the_results": {"notes": ["With 2% less and more volume (steps of 0.02 in ln V), and the shape and atoms relaxed, in the same magnetic order, the pressure changes by +0.19 and −0.18 GPa, which is a bulk modulus of 9.5 GPa.", "The integral of the spin density's size, which is 0.66 μB per atom, changes by +0.20% when squeezed and by −0.26% when stretched, so d ln m/d ln V is −0.12. The net moment changes by +0.029 and −0.024 μB per formula unit.", "The remaining notes are on the crystal's structure and ground state.", "The magnetic order is undecided, since the lowest states are too close to rank with confidence."]}, "run_times": {"this_property": ["r²SCAN relaxation in a fixed cell, 3 runs (8 atoms, 6×6×6 k-mesh, spin-polarised, 1 step): 14 to 22 s each on 16 vCPUs (Intel Xeon), summing to 52 s."]}}